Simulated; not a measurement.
{"formula": "Ba4P2O", "space_group": "Cmce", "property": "core-level shift in X-ray photoemission", "of": {"line": "Ba 3d", "reference": "barium, in space group 229"}, "method": {"name": "r²SCAN without spin–orbit coupling, with a core electron taken out of one atom in a supercell of 56 atoms, and the valence electrons relaxed (ΔSCF). Our own script subtracts the reference crystal's result", "program": "VASP 6.6.1, with our DFT code and pydefect 0.10.1 for a charged supercell's images", "known_error": "In our tests on 16 lines of oxides with a gap, 11 shifts were 0.4 to 1.5 eV above the measured ones, by 1.1 on average, and the others, which were Ti's and those of the narrow-gap Bi₂O₂Se, were up to 0.8 below them."}, "notes": ["The hole leaves the supercell charged. The screening part includes a correction of +0.22 eV for its periodic images, with the electrons' permittivity of 6.6 to 7.6 that our DFT code gives in r²SCAN.", "Counted from the valence band's top, as the known error's measurements of such crystals are too, a shift tells as much of that top as of the atom's charge. Counted from the Fermi level, as most spectra are, the line would lie higher by up to that top's real distance from the conduction band. The top is r²SCAN's, whose error differs between kinds of state, so a small shift between two crystals with unlike tops may be the functional's.", "The sites of Ba are numbered as the structure lists them, and a value without a site is the mean over its atoms.", "A positive shift is a higher binding energy than the reference's. The initial-state part is from the level's depth in the ground state, and the screening part is positive where the hole is screened less well than in the reference. Satellites, vibrations and surfaces are left out.", "The level's depth is from the crystal's own cell, and the screening part from two runs of the supercell with the same settings, with the hole and without. There the hole's atom is a species of its own, and the others may have softer PAW files.", "The reference was calculated at its measured structure.", "The remaining notes are on the crystal's structure and ground state.", "The gap in r²SCAN+rVV10 is typically 20 to 30% too narrow, by our tests."], "values": {"binding_energy_from_the_valence_band_top_eV": 779.51, "binding_energy_shift_eV": -0.99, "initial_state_part_eV": -1.98, "screening_part_eV": 1.0, "binding_energy_from_the_valence_band_top_by_site_eV": {"Ba1": 779.18, "Ba2": 779.85}, "binding_energy_shift_by_site_eV": {"Ba1": -1.32, "Ba2": -0.65}, "initial_state_part_by_site_eV": {"Ba1": -2.36, "Ba2": -1.61}, "screening_part_by_site_eV": {"Ba1": 1.04, "Ba2": 0.96}, "counted_from": "the valence band's top", "reference_counted_from": "the Fermi level"}, "structure": {"cell": {"a": 7.13, "b": 16.552, "c": 7.447}, "sites": [["Ba", "8e", 0.25, 0.0178, 0.25], ["Ba", "8f", 0, 0.1763, 0.9414], ["P", "8f", 0, 0.1351, 0.5214], ["O", "4a", 0, 0, 0]], "relaxed_in": "r²SCAN+rVV10", "starting_structure": "a calculated one from the Materials Project"}, "ground_state": {"method": "r²SCAN+rVV10", "program": "our DFT code", "energy_above_hull_meV_per_atom": 0, "magnetic_order": "none"}, "run_times": {"this_property": ["Our DFT code, r²SCAN DFPT permittivity and Born charges with their ground state (14 atoms, 48 k-points, 6×6×6 k-mesh for the density and further k-points of its own for the field's response): 75 s on 16 vCPUs (AMD EPYC).", "pydefect, image-charge correction: 1 s on 4 vCPUs (Intel Xeon).", "Its runs, timed or not, include those on its reference."]}}